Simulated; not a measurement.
{"film": "Ru", "face": "Ru(0001)", "precursor": "Ru(CO)5", "co_reactants": ["H2"], "about": "A calculated cycle of thermal atomic layer deposition (ALD), in growth on one face of the film itself, so it says nothing of nucleation on another material. Its values are calculated, and use a measurement only where they say so. The precursor and the process may never have been tried, and volatility wasn't calculated. * marks an adsorbed species, (g) a gas and (s) a solid. Formulas show which atoms are joined, and no multiple bonds.", "caveat": "In rev-vdW-DF2's tests of this slab with Cl, CO and an adatom, a finer k-mesh than the energies' moved an energy of adsorption by up to 0.01 eV (0.5%), a wider cell (where the site was the same) by 0.01 eV (0.6%), and more held layers by 0.07 eV (3.3%), where the percentages are of those energies' mean size.", "series": ["Thermal ALD on Ru(0001) with H2, in which the metal's precursor changes", "Thermal ALD on Ru(0001) from Ru(CO)5, in which the co-reactant changes", "Thermal ALD from Ru(CO)5 and H2, in which the film or its face changes"], "conditions": "Ru(CO)5 at 10 Pa for 2 s, then H2 at 100 Pa for 10 s, each followed by 5 s in vacuum.", "method": {"slab": "The slab was cut from the crystal at rev-vdW-DF2's lattice (a = 2.711, c = 4.276 Å), and is 6.4 Å thick, with its lowest 50% of atoms held.", "dft": "Plane-wave PAW DFT in our DFT code. Each adsorbed fragment and each step was calculated alone on a slab about 11 to 14 Å wide. Learned potentials proposed poses and paths, and rev-vdW-DF2 gave the structures and the adsorbates' harmonic vibrations. r²SCAN+rVV10, optB88-vdW and RPBE are single points on those. optB88-vdW is close kin to rev-vdW-DF2, so their agreement shows little. RPBE has no dispersion, and can leave a molecule unbound on those structures, which acts as a false barrier to its landing, so its kinetics means little for bulky precursors.", "network": "The steps were listed by rule: the loss of each ligand, the scissions of small fragments, chosen transfers of H and of ligands, and the ways to volatile products. A step outside that list may be faster. A metal complex or silane that any of our cycles doses is taken only in the pose in which it lands, even where a step makes it on the face. Some have a form that is lower by 0.2 to about 2 eV, so such a step can be far too slow. No step here joins C* to C2*, which can matter. ", "rates": "Harmonic transition-state theory, on the adsorbates' own modes less a saddle's lowest, with those under 50 cm⁻¹ raised to that, and ideal gases with their full entropy. There's no tunnelling, and equivalent paths count once. Diffusion and a molecule's landing in its adsorbed state are assumed to have no barrier. An atom joins or leaves a solid, with no barrier, as a bare adatom. On a flat face a lone one usually lies well above the solid, so the last ligand may leave more easily at a real step or island. A metal atom can also do so with one of the face's O, as at a kink, and in a further run with one halogen. Either can give etching, which may or may not be real. Where DFT's layers of a compound film's own elements, or of Al or Zn, gather into islands, atoms also pass straight between those and the solids, which can speed etching as well as growth, though a step's values are a lone adatom's. Other atoms first have to leave theirs.", "simulation": "Our own mean-field rate equations, with 15 sites a nm² and nothing fitted to measurements, ran from the clean face for up to 100 cycles. Residues can go on building up for thousands, so even a growth that isn't marked as still changing may later fall, or stop. By-products never return, one with a metal, Si or B but no C or H leaves no faster than its vapour pressure in that functional allows (where it isn't also a reactant, and the calculated solids and 100 Pa of O2 can make it up; RPBE's is often many powers of ten above the others', and can give false etching), and the face keeps its structure. In a cycle, residues stay on top and block the face, and a solid that their chemical potentials favour is only noted. The precursor was also run by itself, on the steps that all its cycles on this face share, and once more with its metal's carbides, nitrides, oxides and phosphides free to grow and one atomic layer of the film within reach. Any carbon of its own can also become graphite, with no barrier, in a third such run, and in no other. In those three its own O, and its N except on a nitride, are crowded as its other fragments are. No other solid has a surface of its own, so the model can miss the growth of an oxide that ends a real window. The cycles ended sooner only where they repeated exactly, or were very slow to integrate. Any others are marked as still changing if their deposit varied by over 5% plus 0.005 atoms a nm² in the last 30, unless they swing. A swing's mean can depend on the time steps. Bare foreign adatoms that are under 1e-20 a site name no solid, unless the face also holds islands of them, or bare carbon chains.", "crowding": "A fragment's binding weakens as in DFT's layers of it, or of one with the same two or more atoms other than H, and steeply beyond the densest, which a small cell can make too sharp for a large ligand. Any other, and NH3, is raised by the layer's spreading pressure times its van der Waals footprint, and if it's volatile by at most its binding. Any attraction in DFT's layers is left out, unless single atoms gather into islands. A gas with a calculated vapour pressure counts as volatile above 1e-4 Pa, a sharp switch that can itself start or stop the growth. Only this cycle's own layers lend their curves, so another cycle on this face may crowd the same fragment differently. A molecule that may lie on top of the layer takes almost no room, so one that evaporates slowly can pile up past a layer. A metal complex's saddle is raised as its reactants are, and any other by the mean of its two sides. There are no hydrogen bonds between unlike species, so NH3 and H2O are hindered too much. In 5678 of our rev-vdW-DF2 calculations of a fragment or a saddle in a layer of another, made after this rule was chosen, the mean rise was 0.52 eV, and 0.80 eV by this rule, whose mean error was 0.50 eV (77% of the rises' mean size). 40% of those layers were of O, CO, Cl or F, and 75% on pure metals. A full layer can jam, since a step's products need their whole size in it, which can give a false lack of growth. Growth can be very sensitive to those sizes: making one residue 7% smaller cut one cycle's a hundredfold, and giving fragments that differ only in H their own sizes, in place of one, moved some onsets by over 200 K, in several functionals alike. The model also assumes that H crowds only H, that bare metal atoms crowd only each other, that a co-reactant's own O, N, halogen, Si, B, Al or Zn species crowd only each other (but for O beside a halide or oxide precursor), and that all the rest crowd each other. In DFT's layers those groups do crowd each other. The assumption stands in for a real layer's defects and for reactions on top of it, so the groups' amounts can add up to more than a real face holds. One further run has a single group."}, "checks_against_measurements": ["This model missed our pass mark against published processes (70% of each outcome right, and temperatures within 50 K, better than guessing their median and 75% in order). So did an earlier version, whose cases guided its changes. It ran at its own doses, on flat faces, and is fitted to no case, but wasn't built blind to any. Growth counted, self-limited or not, at any temperature that the paper tried, unless one foreign solid stayed favoured. The figures are rev-vdW-DF2's. Its new cases are too few for a pass. Of 6 processes that grew the metal, it grew it in 3, but all of those are just old cases with one more dose. In 6 that grew an oxide or a nitride, it grew no metal, but nothing else either. For 7 precursors, its temperatures of decomposition were a mean 219 K from the published ones (42% of the absolute temperature; +162 K with its sign), or 120 K (23%; +40 K) if their carbon can become graphite, against 85 K for guessing their median. Many of the published ones are only upper bounds, and one is disputed. On the old cases, which are no test of the changes, it grew the metal in 19 of the 24 that did (RPBE in 4, and rev-vdW-DF2 in 2 if every adsorbate crowds every other), and wrongly in 3 of the 11 that didn't. It was off by 78 K (16%; +58 K) in 18 lowest reported temperatures of growth, against 47 K for guessing, and by 267 K (50%; +255 K) in 8 of decomposition, or 126 K (24%; +37 K) with graphite, against 86 K. Temperatures outside 50 to 650 °C count as those ends, and without graphite 9 of the 15 precursors didn't decompose below 650 °C. Most of the processes that grew the metal burn the ligands of Ru, Rh or Ir, and none confirms the model's growth from a chloride, or of a silicide or an aluminide.", "Against the tabulated enthalpies of 26 whole reactions of 12 precursors (halides, carbonyls and RuO₄), for each molecule of precursor, the mean absolute error was 1.57 eV (47% of the mean size) in rev-vdW-DF2, 1.59 (47%) in r²SCAN+rVV10, 1.94 (57%) in optB88-vdW and 1.76 (52%) in RPBE. Every one was too far uphill in every method, so the methods' spread doesn't show this error. VASP repeated three of them in all but RPBE, and was a further 0.05 to 0.36 eV uphill (2% to 13% of the error). In rev-vdW-DF2, 93 differences between them of over 0.3 eV (5.1 on average) were 15% off, and 95% had the right sign. So rev-vdW-DF2 missed our pass mark (0.5 eV and 15%). For 3 that burn two precursors' ligands, the mean absolute error was 5.53 eV (8.9% of the mean size) in rev-vdW-DF2, 4.46 (7.1%) in r²SCAN+rVV10, 5.67 (9.1%) in optB88-vdW and 4.88 (7.8%) in RPBE. So rev-vdW-DF2 missed our pass mark (the same).", "Against 15 barriers of small molecules on Ru, Rh, Ir and NiAl, derived from measurements (three are those of functionals that match molecular beams, one of them RPBE), the mean absolute error was 0.41 eV (46% of the mean size) in rev-vdW-DF2, 0.50 (55%) in r²SCAN+rVV10, 0.35 (39%) in optB88-vdW and 0.16 (18%) in RPBE. On average rev-vdW-DF2 put the 7 from the gas 0.56 eV (77%) too low, the 5 splittings on the surface 0.29 eV (31%) too low and the 3 recombinations 0.28 eV (22%) too high. In rev-vdW-DF2, 29 differences between them of over 0.2 eV (0.87 on average) were 58% off, and 86% had the right sign. So rev-vdW-DF2 missed our pass mark (0.2 eV and 25%, with differences under 50% off and 85% right in sign). RPBE met it. Trends between faces are barely tested. No measured case had a halogen, a precursor or a large ligand, or was on Mo or a silicide.", "Against 9 binding energies of H, O and small molecules on Ru, Rh and Ir, derived from measurements, the mean absolute error was 0.33 eV (29% of the mean size) in rev-vdW-DF2, 0.49 (43%) in r²SCAN+rVV10, 0.33 (29%) in optB88-vdW and 0.29 (25%) in RPBE. In rev-vdW-DF2, all of them were too strong. RPBE's error is mostly that of NH₃ and two alkanes, which it binds too weakly or not at all. In rev-vdW-DF2, 7 differences between them of over 0.2 eV (0.61 on average) were 25% off, and 100% had the right sign. So rev-vdW-DF2 missed our pass mark (0.2 eV and 25%, with differences under 50% off and 85% right in sign). Trends between faces are barely tested. No measured case had a halogen, a precursor or a large ligand, or was on Mo or a compound."], "this_network": {"fragments": 38, "steps": {"with a saddle": 56, "with no saddle on their lowest proposed path": 2, "with an estimated top": 1}, "layers": 10}, "how_steps_are_given": "Each functional's list is the reaction energy and the barrier (electronic, in eV), and log10 of the rate constant per second at 200, 300 and 400 °C. All are for the bare face, and count from reactants that lie apart, so crowding changes them. A rate is the constant times each reactant's coverage, and a landing's is for one site at its dose's pressure. The bonds and the prefactor are rev-vdW-DF2's, and the prefactor goes with the electronic barrier at 300 °C. The lists of fastest steps rank only scissions, chosen transfers and desorption, and not additions or most other reverse steps, which may be faster.", "cycle": {"simulation": "rev-vdW-DF2's at 75 °C", "outcome": "unlimited growth", "its last cycle's balance for each Ru atom, to two figures, without traces but with side reactions, which an endless supply of gas can make huge": "Ru(CO)5(g) → Ru(s) + 5 CO(g)", "route": "One closed route along that cycle's net flows, for one unit of Ru. Others run beside it, so its net reaction needn't be the balance. On balance this route takes up no H2.", "net": {"reaction": "Ru(CO)5(g) → Ru(s) + 5 CO(g)", "electronic energy, and free energy at 200, 300 and 400 °C with each gas at 1 bar, in eV": {"rev-vdW-DF2": [3.42, 0.5, -0.06, -0.6], "r²SCAN+rVV10": [3.63, 0.71, 0.15, -0.39], "optB88-vdW": [3.33, 0.4, -0.15, -0.7], "RPBE": [3.18, 0.25, -0.3, -0.85]}, "agreement": "The functionals disagree on the sign at 300 °C, where they differ by up to 0.45 eV, or 273% of its mean size.", "by_other_methods": {"about": "Enthalpy at 298 K, partly from measurement. The gases and the solid's free atoms are in each method, in Gaussians, with rev-vdW-DF2's vibrations. The atoms condense by their elements' measured enthalpies of sublimation (CRC Handbook, 2000), and a compound forms from its elements in rev-vdW-DF2. It has no spin–orbit coupling, whose lowering of a heavy atom would put deposition further downhill. No rate or simulation uses it. Against the tabulated enthalpies of 12 reductions of gaseous halides and oxides by H₂, the mean absolute error was 0.46 eV (20% of the mean size) in ωB97M-V, 0.55 (23%) in ωB97M(2) and 0.35 (15%) in CCSD(T). So ωB97M-V missed our pass mark (0.5 eV and 15%). On the 26 reactions by which the slabs' methods were checked, the mean absolute error was 0.72 eV (21% of the mean size) in ωB97M-V, 0.85 (25%) in ωB97M(2) and 0.32 (9.4%) in CCSD(T). On the 3 that burn ligands, the mean absolute error was 1.68 eV (2.7% of the mean size) in ωB97M-V, 1.68 (2.7%) in ωB97M(2) and 0.32 (2.1%) in CCSD(T) (on the 1 that gave a value). No scored case had Rh or Ir.", "enthalpy_at_25_°C_eV": {"CCSD(T)": 1.84, "ωB97M-V": 1.41, "ωB97M(2)": 2.31}}}, "doses": [{"dose": "Ru(CO)5", "sum": "Ru(CO)5(g) → Ru(s) + 5 CO(g)", "steps": [{"step": "Ru(CO)5(g) → Ru(CO)5*", "rev-vdW-DF2": [-4.55, 0.0, 3.7, 3.7, 3.6], "r²SCAN+rVV10": [-5.32, 0.0, 3.7, 3.7, 3.6], "optB88-vdW": [-4.32, 0.0, 3.7, 3.7, 3.6], "RPBE": [-2.15, 0.0, 3.7, 3.7, 3.6]}, {"step": "Ru(CO)5* → Ru(CO)4* + CO*, with no saddle by assumption", "note": "Many starts of Ru(CO)5* fell apart as they relaxed on the learned potential PET-MAD, so the simulation lets it split and rejoin with no saddle, beside any path that has one. DFT didn't test that.", "reaction_energy_eV": {"rev-vdW-DF2": -0.22, "r²SCAN+rVV10": -0.18, "optB88-vdW": -0.19, "RPBE": -0.45}}, {"step": "Ru(CO)4* → Ru(CO)3* + CO*", "rev-vdW-DF2": [-0.49, 0.24, 11.0, 11.5, 11.9], "r²SCAN+rVV10": [-0.46, 0.36, 9.8, 10.5, 11.0], "optB88-vdW": [-0.59, 0.1, 12.5, 12.8, 12.9], "RPBE": [-0.72, 0.0, 13.0, 13.1, 13.1], "bonds_at_the_saddle": "Ru–O 2.75 Å", "log10_prefactor": 13.6}, {"step": "Ru(CO)3* → Ru(CO)2* + CO*", "note": "Its top isn't a converged saddle, but is held where a learned potential's was.", "rev-vdW-DF2": [-0.11, 0.21, 11.0, 11.3, 11.6], "r²SCAN+rVV10": [-0.18, 0.24, 10.7, 11.1, 11.4], "optB88-vdW": [-0.08, 0.23, 10.8, 11.2, 11.5], "RPBE": [-0.05, 0.26, 10.4, 10.9, 11.2], "log10_prefactor": 13.2}, {"step": "Ru(CO)2* → Ru(CO)* + CO*", "rev-vdW-DF2": [0.18, 0.41, 9.1, 9.9, 10.5], "r²SCAN+rVV10": [0.25, 0.51, 8.0, 9.0, 9.7], "optB88-vdW": [0.07, 0.33, 10.0, 10.6, 11.1], "RPBE": [-0.23, 0.13, 12.1, 12.4, 12.6], "bonds_at_the_saddle": "Ru–O 3.27 Å", "log10_prefactor": 13.5}, {"step": "Ru(CO)* → Ru* + CO*", "rev-vdW-DF2": [-0.19, 0.27, 10.0, 10.5, 10.9], "r²SCAN+rVV10": [-0.21, 0.27, 9.9, 10.5, 10.8], "optB88-vdW": [-0.22, 0.26, 10.1, 10.5, 10.9], "RPBE": [-0.22, 0.31, 9.6, 10.2, 10.6], "bonds_at_the_saddle": "Ru–C 2.84 Å", "log10_prefactor": 12.9}, {"step": "CO* → CO(g)", "times": "5", "rev-vdW-DF2": [2.03, 2.03, -5.3, -1.7, 0.8], "r²SCAN+rVV10": [2.22, 2.22, -7.3, -3.4, -0.6], "optB88-vdW": [1.99, 1.99, -4.8, -1.3, 1.1], "RPBE": [1.65, 1.65, -1.2, 1.7, 3.7], "log10_prefactor": 16.2}, {"step": "Ru* → Ru(s)", "reaction_energy_eV": {"rev-vdW-DF2": -1.34, "r²SCAN+rVV10": -1.37, "optB88-vdW": -1.26, "RPBE": -1.24}}]}]}, "competing_reactions": {"fastest_steps_of_each_reactant_and_ligand": {"Ru(CO)5*": [{"step": "Ru(CO)5* → Ru(CO)4* + CO*", "rev-vdW-DF2": [-0.22, 0.04, 12.5, 12.6, 12.6], "r²SCAN+rVV10": [-0.18, 0.08, 12.0, 12.2, 12.3], "optB88-vdW": [-0.19, 0.01, 12.8, 12.8, 12.8], "RPBE": [-0.45, 0.0, 13.0, 13.1, 13.1], "bonds_at_the_saddle": "Ru–O 2.89 Å", "log10_prefactor": 12.9}, {"step": "Ru(CO)5* → Ru(CO)5(g)", "rev-vdW-DF2": [4.55, 4.55, -28.8, -20.4, -14.5], "r²SCAN+rVV10": [5.32, 5.32, -37.0, -27.1, -20.2], "optB88-vdW": [4.32, 4.32, -26.4, -18.4, -12.8], "RPBE": [2.15, 2.15, -3.3, 0.7, 3.5], "log10_prefactor": 19.6}], "H2*": [{"step": "H2* → 2 H*", "rev-vdW-DF2": [-0.71, 0.04, 13.0, 13.1, 13.1], "r²SCAN+rVV10": [-0.77, 0.02, 13.0, 13.1, 13.1], "optB88-vdW": [-0.67, 0.05, 13.0, 13.1, 13.1], "RPBE": [-0.66, 0.04, 13.0, 13.1, 13.1], "bonds_at_the_saddle": "H–H 1.18 Å", "log10_prefactor": 13.4}, {"step": "H2* → H2(g)", "rev-vdW-DF2": [0.52, 0.52, 9.1, 9.9, 10.5], "r²SCAN+rVV10": [0.69, 0.69, 7.3, 8.5, 9.3], "optB88-vdW": [0.44, 0.44, 9.9, 10.6, 11.1], "RPBE": [0.28, 0.28, 11.6, 12.0, 12.3], "log10_prefactor": 14.5}], "CO*": [{"step": "CO* → CO(g)", "values": "as above"}, {"step": "CO* → C* + O*", "rev-vdW-DF2": [-0.25, 2.03, -8.7, -5.1, -2.5], "r²SCAN+rVV10": [-0.44, 2.07, -9.1, -5.4, -2.8], "optB88-vdW": [-0.18, 2.13, -9.8, -5.9, -3.2], "RPBE": [0.21, 2.42, -12.9, -8.5, -5.4], "bonds_at_the_saddle": "C–O 1.77 Å", "log10_prefactor": 12.8}]}, "the_precursor_alone": {"about": "One dose and purge of the precursor on the clean face at 400 °C, in rev-vdW-DF2's simulation.", "gases_given_off_less_taken_up_per_nm2": {"CO(g)": 650000, "Ru(CO)5(g)": -130000}, "left_on_each_nm2": {}, "one_of_its_routes": "Ru(CO)5(g) → Ru(s) + 5 CO(g)", "steps": [{"step": "Ru(CO)5(g) → Ru(CO)5*", "values": "as above"}, {"step": "Ru(CO)5* → Ru(CO)4* + CO*, with no saddle by assumption", "values": "as above"}, {"step": "Ru(CO)4* → Ru(CO)3* + CO*", "values": "as above"}, {"step": "Ru(CO)3* → Ru(CO)2* + CO*", "values": "as above"}, {"step": "Ru(CO)2* → Ru(CO)* + CO*", "values": "as above"}, {"step": "Ru(CO)* → Ru* + CO*", "values": "as above"}, {"step": "CO* → CO(g)", "times": "5", "values": "as above"}, {"step": "Ru* → Ru(s)", "values": "as above"}]}, "by_thermodynamics": {"about": "Each reactant's most favourable overall reaction by itself or with the film, whatever its rate, among the calculated solids and this network's gases, by rev-vdW-DF2's free energy at 300 °C.", "Ru(CO)5": {"reaction": "Ru(CO)5(g) → Ru(s) + 5/2 C(s) + 5/2 CO2(g)", "electronic energy, and free energy at 200, 300 and 400 °C with each gas at 1 bar, in eV": {"rev-vdW-DF2": [-2.92, -3.33, -3.42, -3.5], "r²SCAN+rVV10": [-3.01, -3.42, -3.51, -3.6], "optB88-vdW": [-2.74, -3.15, -3.24, -3.33], "RPBE": [-2.17, -2.57, -2.67, -2.75]}, "agreement": "The functionals agree on the sign at 300 °C, where they differ by up to 0.84 eV, or 26% of its mean size."}, "H2": "none"}, "decomposition_in_the_gas": {"method": "Single points in Gaussian bases in our DFT code, on PBE0-D3(BJ) structures, for the single steps that a search with the learned potential OrbMol-v2 found likeliest. Saddles have transition-state theory's rates, and bonds that break without one a ceiling, from rejoining at every collision. The rates are for 10 Pa of the vapour in 100 Pa of N2, and are forward ones alone, so less is lost where the products rejoin. Surfaces, chains and routes of several steps aren't counted, and can be far faster. Against 5 measured rates of silanes' and aluminium alkyls' eliminations at high pressure, the rates were off by a mean factor of 18.1 in ωB97M-V, 19.8 in PBE0-D3(BJ) and 86.0 in r²SCAN-D4. As free-energy barriers, in ωB97M-V, 8 differences between them of over 0.2 eV (0.68 on average) were 29% off, and 100% had the right sign. So ωB97M-V missed our pass mark (tenfold, with differences under 50% off and 85% right in sign). No transition metal's rate was checked, nor the slowing at low pressure. These rates aren't in the simulation.", "Ru(CO)5": {"fastest_at_400_°C": "Ru(CO)5 → Ru(CO)4 + CO", "log10 of a ceiling on the calculated channels' forward rate per second at 200, 300 and 400 °C": {"ωB97M-V": [3.6, 5.0, 5.8], "PBE0-D3(BJ)": [2.6, 4.4, 5.4], "r²SCAN-D4": [2.2, 4.2, 5.2], "ωB97M(2)": [2.8, 4.5, 5.4], "CCSD(T)": [3.7, 5.1, 5.8]}}, "H2": {"fastest_at_400_°C": "H2 → 2 H", "log10 of a ceiling on the calculated channels' forward rate per second at 200, 300 and 400 °C": {"ωB97M-V": [-39.8, -31.6, -25.8], "PBE0-D3(BJ)": [-38.0, -30.1, -24.5], "r²SCAN-D4": [-39.4, -31.3, -25.6], "ωB97M(2)": [-39.8, -31.6, -25.8], "CCSD(T)": [-40.2, -31.9, -26.1]}}}}, "simulated_growth": {"about": "Simulated every 25 °C. Growth is the metal's atoms a nm² in the last cycle, and counts from 0.15. It's unlimited, as in chemical vapour deposition, if it's over 30 or if a dose of the precursor by itself still deposits over a quarter as much after 200 to 1,900 s of it, on the shared steps, which lack any traps or routes that this cycle's add. That deposit may then still be changing, by tenfold or more. What one reactant deposits otherwise is named at about that share, and etching is a net loss of the metal. Such rates assume an endless supply of gas. Self-limited growth needn't be saturated, since the cycle may clear the residues that stop a reactant by itself. A window is where growth is self-limited, the metal's share of the deposit is within 9 at.% of the film's, the precursor doesn't go on depositing with its residues, and no foreign solid is named. One is named only if it's favoured at the end of every dose (in unlimited growth, of the precursor's), among the elements and the incomplete set of compounds, nearly all binary, that were calculated. The face also has to hold over one atom a nm² of each of its foreign elements, even if only in whole ligands, so a solid may be favoured within a window too. Of several, the one that gains most for each of its atoms is named, though another may be more stable. All four functionals put every checked deposition from a halide, a carbonyl or RuO4 too far uphill, by about half of its enthalpy's mean size, so a lack of growth, or etching, may be false even where they agree.", "doubt": "The precursor's carbon has no sink in the model's main runs, so any that stays shuts the face, and limits the growth by assumption. A lack of deposition by the precursor alone, or a window's upper end, is therefore no sign that it's stable. In the other limit, if its carbon can also become graphite with no barrier, which may be too easy, the precursor alone first goes on depositing at 75 °C in rev-vdW-DF2. Only bare C atoms and chains become graphite, so any other fragments can jam the face, and delay that by over 100 K.", "rev-vdW-DF2": {"outcomes": {"50 °C": "no growth of Ru", "75 to 175 °C": "unlimited growth", "200 to 650 °C": "unlimited growth, with solid C favoured"}, "°C": [100, 150, 200, 250, 300, 350, 400], "Ru in a cycle": [3.2, 57, 1500, 20000, 130000, 140000, 130000], "Ru from the precursor alone, with no sink for its carbon": [3.2, 57, 1500, 20000, 130000, 140000, 130000], "Ru from the precursor alone, if its residues can form solids, and its carbon graphite, with no barrier": [3.2, 57, 1500, 20000, 130000, 140000, 130000], "C left in broken ligands by its first dose": [0, 0, 0, 0, 0, 0, 0], "at_50_°C_where_the_cycles_give_no_growth": {"left_on_each_nm2": {"H*": 9.5, "Ru(CO)5*": 2.6, "CO*": 1.4, "Ru(CO)4*": 0.085}, "most_limiting_step": "CO* → CO(g), in the dose and purge of Ru(CO)5. Its barrier on the bare face is 2.03 eV. Made ten times faster both ways, it raises the growth a few cycles later from 0.097 to 0.29, the most of 4 tried that pile up no residue. Over the last 20 of 200 more cycles the mean growth is 0.29 with that haste, and 0.097 without."}}, "r²SCAN+rVV10": {"outcomes": {"50 to 75 °C": "no growth of Ru", "100 to 125 °C": "unlimited growth", "150 to 650 °C": "unlimited growth, with solid C favoured"}, "°C": [100, 150, 200, 250, 300, 350, 400], "Ru in a cycle": [0.16, 5.2, 100, 2000, 22000, 130000, 130000], "Ru from the precursor alone, with no sink for its carbon": [0.066, 5.2, 100, 2000, 22000, 130000, 130000], "Ru from the precursor alone, if its residues can form solids, and its carbon graphite, with no barrier": [0.066, 5.2, 100, 2000, 22000, 130000, 130000], "C left in broken ligands by its first dose": [0, 0, 0, 0, 0, 0, 0.009], "at_75_°C_where_the_cycles_give_no_growth": {"left_on_each_nm2": {"H*": 13, "Ru(CO)5*": 3.2, "CO*": 0.065}, "most_limiting_step": "CO* → CO(g), in the dose and purge of Ru(CO)5. Its barrier on the bare face is 2.22 eV. Made ten times faster both ways, it raises the growth a few cycles later from 0.017 to 0.047, the most of 5 tried that pile up no residue. Over the last 20 of 200 more cycles the mean growth is 0.047 with that haste, and 0.017 without."}}, "optB88-vdW": {"outcomes": {"50 to 200 °C": "unlimited growth", "225 to 650 °C": "unlimited growth, with solid C favoured"}, "°C": [100, 150, 200, 250, 300, 350, 400], "Ru in a cycle": [5.5, 210, 4700, 50000, 140000, 140000, 130000], "Ru from the precursor alone, with no sink for its carbon": [5.5, 210, 4700, 50000, 140000, 140000, 130000], "Ru from the precursor alone, if its residues can form solids, and its carbon graphite, with no barrier": [5.5, 210, 4700, 50000, 140000, 140000, 130000], "C left in broken ligands by its first dose": [0, 0, 0, 0, 0, 0, 0]}, "RPBE": {"outcomes": {"50 to 650 °C": "unlimited growth"}, "°C": [100, 150, 200, 250, 300, 350, 400], "Ru in a cycle": [770, 15000, 130000, 150000, 140000, 140000, 130000], "Ru from the precursor alone, with no sink for its carbon": [770, 15000, 130000, 150000, 140000, 140000, 130000], "Ru from the precursor alone, if its residues can form solids, and its carbon graphite, with no barrier": [770, 15000, 130000, 150000, 140000, 140000, 130000], "C left in broken ligands by its first dose": [0, 0, 0, 0, 0, 0, 0]}, "rev-vdW-DF2, if every adsorbate crowds every other": {"50 °C": "no growth of Ru", "75 to 200 °C": "unlimited growth", "225 to 650 °C": "unlimited growth, with solid C favoured"}}, "one_simulated_cycle": {"about": "Cycle 16 of rev-vdW-DF2's simulation at 75 °C, on each nm². Only the largest amounts are given.", "doses": [{"dose": "Ru(CO)5", "gases_given_off_less_taken_up": {"CO(g)": 4.7, "Ru(CO)5(g)": -1.1, "H2(g)": 0.68}, "left_after_its_purge": {"H*": 4.0, "CO*": 3.0, "Ru(CO)5*": 2.1, "Ru(CO)4*": 0.13}}, {"dose": "H2", "gases_given_off_less_taken_up": {"H2(g)": -0.68, "CO(g)": 0.62, "Ru(CO)5(g)": 0.038}, "left_after_its_purge": {"H*": 5.3, "CO*": 5.0, "Ru(CO)5*": 1.5, "Ru(CO)4*": 0.14}}]}, "simulated_window_up_to_400_°C": {"rev-vdW-DF2": "none", "r²SCAN+rVV10": "none", "optB88-vdW": "none", "RPBE": "none", "agreement": "No functional has one.", "rev-vdW-DF2, if every adsorbate crowds every other": "none"}}